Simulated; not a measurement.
{"formula": "Ag2GeTe3", "space_group": "Cc", "property": "infrared spectrum", "method": {"name": "r²SCAN+rVV10, from the harmonic vibrations at Γ and the Born charges, with the response to a field in r²SCAN", "program": "dft", "known_error": "In our tests of r²SCAN on 200 measured infrared and Raman lines of 41 crystals, half of the frequencies were within 1.6% and nine in ten within 7%, soft ones worst, but no intensity was compared with a measurement."}, "notes": ["Those differ slightly, which adds to the error of any difference between the runs, and can by itself fail a check.", "By symmetry, the optical modes are 16A′ + 17A″, seen in both Raman and infrared spectra.", "Only a few kinds of bond are examined in naming a mode's motion, so it may also stretch others.", "The lines are at their harmonic, transverse frequencies. Stability away from Γ wasn't calculated. Intensities are areas, averaged over directions and for a mole of the formula as it's written. A relative one has the largest as 100. Brackets give the direction of the field that is absorbed. Only the main shares of the kinetic energy are given.", "The remaining notes are on the crystal's structure and ground state.", "r²SCAN+rVV10 puts Cu's and Ag's filled d levels too high, so such a compound's gap is typically 0.6 to 1.1 eV too narrow, and can close.", "With spin–orbit coupling a gap in r²SCAN+rVV10 is usually too narrow, so it needn't be nearer the real one than the gap without."], "caution": "Some of these results are doubtful; see the notes after them.", "structure": {"cell": {"a": 7.511, "b": 13.495, "c": 7.538, "beta": 106.66}, "sites": [["Ag", "4a", 0, 0.0948, 0], ["Ag", "4a", 0.048, 0.2653, 0.5526], ["Ge", "4a", 0.0453, 0.4183, 0.0455], ["Te", "4a", 0.4252, 0.2384, 0.6688], ["Te", "4a", 0.4015, 0.4154, 0.1215], ["Te", "4a", 0.3971, 0.073, 0.175]], "relaxed_in": "r²SCAN+rVV10", "starting_structure": "a calculated one from the Open Quantum Materials Database"}, "values": {"infrared_active_lines": 33, "strongest_line_cm-1": null}, "ground_state": {"method": "r²SCAN+rVV10", "program": "dft", "energy_above_hull_meV_per_atom": 13, "magnetic_order": "none"}, "notes_on_the_results": {"notes": ["In r²SCAN+rVV10 the least direct gap is only 0.23 eV, under our limit of 0.3 eV, below which the response to a field may not be converged. So the spectrum's numbers are only as calculated, and none but the number of lines counts as a value.", "The Born charges, as means over directions and each element's atoms, are 1.12 for Ag, 2.57 for Ge and −1.61 for Te. A line's dipole needn't follow from the mean Born charges, since their principal values run from 2.01 to 3.01 for Ge and from −3.26 to −0.87 for Te.", "The lowest frequency is too near zero to tell whether the crystal would distort, since for such a vibration a real one under 20 cm⁻¹ can't be told from an imaginary one.", "Spin–orbit coupling closes the gap in r²SCAN+rVV10, so these values, which leave it out, may be far off.", "The remaining notes are on the crystal's structure and ground state.", "The crystal's relaxation moved far from the starting structure."]}, "run_times": {"this_property": ["r²SCAN+rVV10 finite-difference Γ-point phonons with their ground state (12 atoms, 5×5×5 k-mesh): 8.6 min on 16 vCPUs (AMD EPYC).", "r²SCAN DFPT permittivity and Born charges with their ground state (12 atoms, 5×5×5 k-mesh, 8×8×8 k-mesh for the field's response in a reduced basis): 22 min on 16 vCPUs (AMD EPYC).", "r²SCAN DFPT permittivity and Born charges with their ground state (12 atoms, 8×8×8 k-mesh, further k-points of its own for the field's response): 9.5 min on 16 vCPUs (AMD EPYC).", "Together these used 11 vCPU-hours."]}}